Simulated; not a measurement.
{"formula": "Cd3Te2Se", "space_group": "Cc", "property": "point defect", "of": {"defect": "F on Se's site"}, "method": {"name": "HSE06 supercell at one k-point, with the atoms held where r²SCAN+rVV10 left them after a search in PBEsol, and corrected for its size", "program": "VASP 6.6.1, with our DFT code for the band gap and the permittivities, and pydefect 0.10.1 for the correction"}, "notes": ["Charges from +1 to −1 were calculated, in a supercell of 48 atoms whose images lie 11.9 Å apart. There, at one mean-value k-point, away from Γ, VASP relaxed eleven defect structures with PBEsol, and then, with r²SCAN+rVV10, the best at each charge that the defect held. A relaxation stops, often at its first step in the second functional, once it is predicted to gain under 4 meV more in the first or 8 meV in the second, and that gain is counted. One that runs out of steps may have up to 50 meV left. The size correction (after Kumagai and Oba) uses a static permittivity of 10.4.", "Only the nearest neighbours are listed, so longer bonds may be left out.", "A shallow level's depth isn't the hybrid's own, since the model takes its mass and permittivity from the study in r²SCAN.", "The remaining notes are on the crystal's structure and ground state.", "Without spin–orbit coupling, a narrow gap in r²SCAN+rVV10 of a compound of Sb, Te, Hg or Tl can be too wide as well as too narrow.", "With spin–orbit coupling a gap in r²SCAN+rVV10 is usually too narrow, so it needn't be nearer the real one than the gap without."], "structure": {"cell": {"a": 7.808, "b": 13.531, "c": 7.801, "beta": 109.37}, "sites": [["Cd", "4a", 0, 0.0756, 0], ["Cd", "4a", 0.0038, 0.2404, 0.5182], ["Cd", "4a", 0.0236, 0.4164, 0.0196], ["Te", "4a", 0.3831, 0.0846, 0.1373], ["Te", "4a", 0.3844, 0.2533, 0.6368], ["Se", "4a", 0.3839, 0.42, 0.138]], "relaxed_in": "r²SCAN+rVV10", "starting_structure": "a calculated one from the Alexandria database"}, "values": {"host_band_gap_eV": 1.47, "stable_charges": [1, 0], "transition_levels": [{"charges": "+1/0", "above_valence_band_eV": 1.46, "below_conduction_band_eV": 0.01, "kind": "shallow donor"}]}, "ground_state": {"method": "r²SCAN+rVV10", "program": "our DFT code", "energy_above_hull_meV_per_atom": 7, "magnetic_order": "none"}, "notes_on_the_results": {"notes": ["VASP then ran HSE06 on three of the defect's structures and on the perfect cell, with the atoms held. Those are the states that were stable in r²SCAN or might become so, and the hybrid hasn't tested any other charge. The valence-band top is the perfect cell's highest level, moved by r²SCAN's step from its k-point to the true top, and the gap of 1.5 eV is HSE06's by our DFT code. These values leave out spin–orbit coupling, which narrows the ground state's gap by 0.21 eV.", "As the Fermi level rises through the gap, the defect's charge goes from +1 to 0. (+1/0) is shallow: no deeper state of its electron was found, and a hydrogen-like model with a calculated band mass of 0.11 free-electron masses binds it by roughly 0.013 eV. No negative state was found to be stable in the gap (though the crossing (+1/−1) lies only 0.02 eV inside the conduction band).", "Counting from the valence-band top, the study from r²SCAN+rVV10's energies, in the same gap, has (+1/−1) at 1.27 eV.", "At a charge of +1, it has 3 Cd at 2.37 to 2.42 Å, where Se had 4 Cd at 2.66 Å (of which 1 Cd is now 4.20 Å away), and lies 0.7 Å off the site, and one Cd atom has moved 0.8 Å away from the defect's site."], "on_the_method": {"known_error": "Twenty donors' levels were 0.13 eV from measured ones on average, but the eight deeper than 0.1 eV were 0.3 off and the worst 1.2."}}, "run_times": {"this_property": ["Our DFT code, r²SCAN single point, 2 runs (12 atoms): 49 s (3×3×3 k-mesh) and 52 s (108 k-points) on 4 vCPUs.", "Our DFT code, r²SCAN single point with band energies, 2 runs (12 atoms, 3×3×3 k-mesh): 15 s (bands at 5 k-points) and 65 s (bands at 80 k-points) on 4 vCPUs.", "Our DFT code, HSE06 single point (12 atoms, 36 k-points): 3.1 min on 16 vCPUs (AMD EPYC).", "Our DFT code, r²SCAN single point with band energies (12 atoms, 60 k-points, bands at 4 k-points): 60 s on 4 vCPUs (Intel Xeon Platinum 8259CL).", "Our DFT code, r²SCAN DFPT Γ-point phonons, permittivity and Born charges with their ground state (12 atoms, 4×4×4 k-mesh, 6×6×6 k-mesh for the density and further k-points of its own for the field's response): 17 s on one H100 GPU.", "pydefect, finite-size charge corrections, 12 runs: 2 to 3 s each on 4 vCPUs, summing to 25 s.", "Its runs, timed or not, include those on the perfect crystal, and the semilocal search for the defect's structures."]}}